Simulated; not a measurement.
{"property": "adsorption energy beyond DFT", "adsorbate": "F", "adsorbate_name": "fluorine atom", "adsorbate_formula": "F", "surface": "Ru(0001), with a full layer of H in fcc hollows", "series": ["Adsorption of single atoms on Ru(0001), with a full layer of H in fcc hollows, changing the element", "Adsorption of the radicals CH3, NH2, OH and F on Ru(0001), with a full layer of H in fcc hollows, changing the element", "Adsorption of F on Ru(0001), changing how the surface is ended"], "definition": "The energy of the slab with one adsorbate, less those of the relaxed clean slab and the free adsorbate, so that a negative one means binding. It has no zero-point, thermal or spin–orbit term.", "slab": "The slab was cut from the bulk crystal, with 4 atomic layers. The lowest 2 are held at the bulk's places. Its cell has 64 Ru and 16 H, and one adsorbate on one side, which is 0.99 per nm².", "structures": "A value beyond DFT is from single points on r²SCAN+rVV10's lattice and structures, and not at its own minimum. The structure with the adsorbate is the lowest found in which it stays whole, from poses that learned potentials proposed. It is bonded to 1 Ru of the surface.", "methods": {"RPA": "Exact exchange and the RPA's correlation on PBEsol's orbitals, with PAW, cutoffs of 570 eV for the orbitals and 200 eV for the response, and the DFT code's own corrections for that cutoff and for the mesh. It takes the whole slab, without spin, in a cell 22 Å high, with a shifted 2×2 mesh, and the free adsorbate in a box, spin-polarised, with 1 unpaired electron. The slab has Fermi–Dirac smearing of 0.1 eV.", "the functionals": "Plane-wave PAW DFT, with a dipole correction and Gaussian smearing of 0.2 eV, extrapolated to none. r²SCAN+rVV10 relaxed the slabs at a cutoff of 570 eV with a shifted 2×2 mesh, and their energies are single points with a shifted 3×3 mesh. rev-vdW-DF2, vdW-DF2 and RPBE each relaxed the lowest structure and its references again, with no search of its own (so a looser form may be lower in it) and with the slab scaled to its own lattice, at 510 eV (570 for vdW-DF2). The free adsorbate is in a box, at Γ with 0.01 eV of smearing. The DFT code's cutoffs are the middle of a smooth edge, and its single points have its search for lower electronic states. The slab's runs have no spin, and that with the adsorbate was tested for a magnetic state."}, "known_errors": {"beyond DFT": "This sort of face and adsorbate is unchecked against measurements. Against 14 measured energies of H, O, I, CH₃, CO and NO on late transition metals, RPA erred by 0.12 eV (6%) on average, which met our marks; r²SCAN+rVV10 erred by 0.54 eV (27%) in the same cases. In tests of convergence alone, a finer mesh or a higher response cutoff moved the RPA by 0.01 eV (1%) on average.", "the functionals": "This sort of face wasn't checked against measurements. On others r²SCAN+rVV10 mostly bound small adsorbates too strongly, with mean errors of 23% for atoms, radicals and CO on bare metals, 31% for other molecules there and 41% on bare conducting compounds. Against the RPA on its own structures, on Cu, Ru, Mo and TiN, r²SCAN+rVV10 bound molecules more strongly by 0.42 eV on average (44%, in 38 cases), and atoms and radicals by 0.45 eV (12%, in 17). rev-vdW-DF2 did so by 21% and 13%. In 70 random cases, two searches that were at least as thorough as this one differed by over 0.05 eV in five (by up to 1.2 eV, or about 50%), and in a sixth only one of them found a minimum with the molecule whole. So a lower structure is missed in a few per cent or more. In 25 cases, 1.3 to 2 times the area moved the energy by 0.02 eV on average (1%), and 0.19 at most. On ten metallic faces two more held layers moved CO's and O's energies by 0.06 eV on average (2%), and by 0.13 at most."}, "notes": ["In r²SCAN+rVV10 the search also met a lower product of a reaction, so the whole adsorbate is at best metastable."], "adsorption_energy_eV": {"RPA": -2.09, "r²SCAN+rVV10": -2.86, "rev-vdW-DF2": -3.09, "vdW-DF2": -2.89, "RPBE": -2.61}, "agreement": "All the methods agree on the sign.", "structure": {"about": "In Å, from the slab's nearest atom, with z along the outward normal.", "cell_ang": [[10.788, 0.0, 0.0], [-5.394, 9.343, 0.0], [0.0, 0.0, 24.0]], "adsorbate": ["F -0.02 0.01 1.99"], "nearest_atoms_of_the_slab": ["Ru 0.00 0.00 0.00", "H -1.65 -0.96 1.04", "H 0.01 1.91 1.04", "H 1.63 -0.94 1.03", "H -2.66 1.54 1.02", "H 2.66 1.53 1.01", "H 0.00 -3.07 1.01", "Ru -1.34 2.34 -0.03", "Ru -2.70 -0.01 -0.03", "Ru 1.35 2.35 -0.03", "Ru -1.36 -2.34 -0.03", "Ru 2.71 -0.01 -0.04", "Ru 1.36 -2.34 -0.04"]}, "run_times": ["the RPA on PBEsol's orbitals, in the DFT code, 2 runs (1 to 81 atoms): 12 to 176 s each on one H100.", "the RPA on PBEsol's orbitals, in the DFT code (80 atoms): 154 s on one H200."]}